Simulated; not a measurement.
{"formula": "Na2In2GeSe6", "space_group": "Cc", "property": "an insulator's gap by GW with its levels iterated, and r²SCAN's screening held", "method": {"name": "evGW₀, starting from the crystal as relaxed in r²SCAN+rVV10", "program": "VASP 6.6.1; our DFT code", "as_run": ["evGW₀, by VASP on top of our DFT code's G₀W₀, on the structure that r²SCAN+rVV10 relaxed in our DFT code, without spin–orbit coupling or phonons. The levels in G are iterated, while the orbitals and the screening stay r²SCAN's."], "by_quantity": ["band gap, least direct gap: evGW₀"], "in_general": "The quasiparticle levels are put back into the Green's function until they reproduce themselves, while the orbitals and the screening stay r²SCAN's. That suits s and p semiconductors, and fails where r²SCAN's bands are poor. Spin–orbit coupling and phonons are left out. On nine simple solids it missed measured gaps, with phonons' effect removed, by 0.1 eV on average and 0.4 at worst. Our DFT code calculates the first step and VASP the further cycles. Our own scripts extrapolate the first step in plane waves and k-points, add the cycles' change, and interpolate onto denser bands."}, "notes": ["evGW₀, by VASP on top of our DFT code's G₀W₀, on the structure that r²SCAN+rVV10 relaxed in our DFT code, without spin–orbit coupling or phonons. The levels in G are iterated, while the orbitals and the screening stay r²SCAN's."], "caution": "Some of these results are doubtful; see the notes after them.", "values": {"band_gap_by_evGW₀_in_eV": 3.2, "least_direct_gap_by_evGW₀_in_eV": 3.2}, "structure": {"cell": {"a": 12.725, "b": 8.096, "c": 12.822, "beta": 108.9}, "sites": [["Na", "4a", 0, 0.0763, 0], ["Na", "4a", 0.2184, 0.3052, 0.67], ["In", "4a", 0.0364, 0.4209, 0.3135], ["In", "4a", 0.3513, 0.0644, 0.0087], ["Ge", "4a", 0.2903, 0.226, 0.2551], ["Se", "4a", 0.0185, 0.2758, 0.4854], ["Se", "4a", 0.2103, 0.0038, 0.8112], ["Se", "4a", 0.213, 0.2578, 0.0636], ["Se", "4a", 0.25, 0.4603, 0.3461], ["Se", "4a", 0.4143, 0.2005, 0.6268], ["Se", "4a", 0.4847, 0.235, 0.2999]], "relaxed_in": "r²SCAN+rVV10", "starting_structure": "a measured one from the Crystallography Open Database"}, "notes_on_the_results": {"notes": ["Band gap by evGW₀: 3.20 eV, direct, at Γ. Other k-points, in another valley or along a flat band, lie so near an edge in energy that whether the gap is direct is too close to tell. Taken at face value, the valence band is 0.01 eV lower at a point near k = (0, 0.33, 0) than at Γ. Here k is in the reciprocal axes of the conventional cell.", "Between the two edge states r²SCAN gives a gap of 1.85 eV, one step of GW from it gives 3.00 and evGW₀ gives 3.20.", "One step keeps only the share Z of the correction, 0.76 at the top and 0.79 at the bottom, and iterating the levels restores part of the rest.", "Convergence: the first step is our DFT code's, extrapolated in its k-mesh and basis, with a remainder that is fitted to higher cutoffs in small cells. What the cycles add to it is VASP's, on 3 k-points with the screening cut off at 100 eV. The numerical error is about ±0.09 eV, its largest part from the first step's extrapolations.", "Spin–orbit coupling narrows r²SCAN's gap by 0.06 eV, which isn't included."], "on_the_method": {"caveats": ["The numerical error is about ±0.09 eV, its largest part from the first step's extrapolations."], "uncertainty_of_the_calculation": {"band gap": "0.09 eV"}}}, "run_times": {"this_calculation": ["Our DFT code, G₀W₀@r²SCAN quasiparticle energies with their ground state, 3 runs (22 atoms): from 44 s (4 k-points, 1,573 bands, 100 eV screening cutoff) to 1.7 min (9 k-points, 1,573 bands, 100 eV screening cutoff) on 16 vCPUs (AMD EPYC), summing to 3.3 min.", "Our DFT code, G₀W₀@r²SCAN quasiparticle energies with their ground state, 2 runs (22 atoms, 1 k-point): 43 s (1,573 bands, 100 eV screening cutoff) and 83 s (1,696 bands, 105 eV screening cutoff) on 4 vCPUs (AMD EPYC).", "Our DFT code, G₀W₀@r²SCAN quasiparticle energies with their ground state (22 atoms, 1 k-point, 6,118 bands, 260 eV screening cutoff): 78 s on 60 vCPUs (AMD EPYC).", "Our DFT code, r²SCAN+rVV10 single point with band energies (22 atoms, 18 k-points, bands at 3 k-points): 31 s on 16 vCPUs (Intel Xeon).", "Our DFT code, r²SCAN single point (22 atoms, 18 k-points): 24 s on 4 vCPUs (AMD EPYC).", "Our DFT code, r²SCAN single point (22 atoms, 64 k-points): 25 s on 16 vCPUs (AMD EPYC).", "Our DFT code, r²SCAN single point with band energies, 2 runs (22 atoms, 18 k-points): 25 s (bands at 50 k-points) and 25 s (bands at 14 k-points) on 16 vCPUs (AMD EPYC).", "Our DFT code, r²SCAN single point with band energies (22 atoms, 18 k-points, bands at 2 k-points): 21 s on 4 vCPUs (AMD EPYC).", "Our DFT code, r²SCAN+SOC single point with band energies (22 atoms, 18 k-points, with a search for the band edges over many further k-points): 2.4 min on 16 vCPUs (Intel Xeon)."]}}